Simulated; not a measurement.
{"formula": "BaPd5Sb3", "space_group": "Cmcm", "property": "relaxed structure and formation energy", "method": {"name": "r²SCAN", "program": "dft", "known_error": "On compounds other than oxides and halides in our tests, it missed measured formation enthalpies by 0.06 eV per atom and volumes by 1.6% on average. Its competing phases and elements may have used any of our builds. Put on one zero, their energies agreed within 0.13 meV per atom in nine of ten, but about one magnetic run in fifty ended in another state."}, "notes": ["A learned potential took the relaxation's first steps, and DFT finished it. No distortion of lower symmetry was looked for, except any that an order of spins or orbitals brings, so the crystal may be unstable against one.", "The values with spin–orbit coupling rest on a further run, with no atom moved. All the others leave it out.", "The hull is built from a list of measured and predicted phases of these elements, in the same method. Most of those were relaxed by a learned potential and then loosely by DFT, which in a few left the potential's cell as it was.", "In our tests the cohesive energies of 22 transition metals missed by 0.4 eV per atom on average, and a compound carries its elements' errors in proportion.", "The states at the Fermi level are averaged over about 0.1 eV.", "A label such as Pd1 counts that element's sites, in the structure's order.", "The formation energy is relative to bcc Ba, fcc Pd (ferromagnetic in r²SCAN, unlike the real metal; the moments lower that metal by about 10 meV per Pd atom) and rhombohedral Sb.", "Our list of phases has no other structure of this formula, so none was compared."], "values": {"formation_energy_eV_per_atom": -0.693, "energy_above_hull_meV_per_atom": 0, "cohesive_energy_eV_per_atom": 4.05, "band_gap_eV": 0.0, "states_at_fermi_level_per_eV_per_atom": 0.41, "unenhanced_sommerfeld_coefficient_mJ_per_K2_per_mol_of_atoms": 0.97, "density_g_per_cm3": 8.79, "volume_Å3_per_atom": 21.71, "magnetic_order": "none", "formation_energy_with_spin_orbit_eV_per_atom": -0.686, "band_gap_with_spin_orbit_eV": 0.0, "states_at_fermi_level_with_spin_orbit_per_eV_per_atom": 0.41, "dimensions_of_bonding": 3, "is_polar": false, "nearest_neighbours_Å": {"Pd–Sb": 2.6, "Ba–Sb": 3.59}, "neighbours": {"Ba": "7 Sb (4 at 3.59, 2 at 3.74 and 1 at 3.83 Å), 14 Pd at 3.75 to 4.28 Å and 2 Ba at 4.23 Å", "Pd1": "4 Sb at 2.75 Å and 6 Pd (2 at 2.82 and 4 at 2.94 Å)", "Pd2": "4 Sb (1 at 2.60, 1 at 2.68 and 2 at 2.73 Å), 5 Pd (1 at 2.82, 2 at 3.12 and 2 at 3.22 Å) and 2 Ba at 3.75 Å", "Pd3": "4 Sb (1 at 2.68, 2 at 2.69 and 1 at 2.71 Å), 5 Pd (1 at 2.80, 2 at 2.94 and 2 at 3.12 Å) and 2 Ba at 3.87 Å", "Sb1": "6 Pd (2 at 2.68 and 4 at 2.69 Å) and 3 Ba (2 at 3.74 and 1 at 3.83 Å) [2 more Pd at 3.67 Å]", "Sb2": "7 Pd at 2.60 to 2.75 Å, 1 Sb at 3.52 Å and 2 Ba at 3.59 Å"}, "lowest_mixture_of_other_formulas": [{"formula": "BaPd2Sb2", "space_group": "P4/nmm", "share_of_atoms": 0.505, "formation_energy_eV_per_atom": -0.866, "structure_is_from": "the Materials Project"}, {"formula": "Pd8Sb3", "space_group": "R-3c", "share_of_atoms": 0.444, "formation_energy_eV_per_atom": -0.45, "structure_is_from": "the Materials Project"}, {"formula": "BaPd3Sb", "space_group": "I4_1md", "share_of_atoms": 0.051, "formation_energy_eV_per_atom": -0.74, "structure_is_by_analogy": true}], "energy_above_that_mixture_meV_per_atom": -18}, "structure": {"cell": {"a": 4.226, "b": 13.82, "c": 13.382}, "sites": [["Ba", "4c", 0, 0.1675, 0.25], ["Pd", "4a", 0, 0, 0], ["Pd", "8f", 0, 0.1925, 0.5688], ["Pd", "8f", 0, 0.4558, 0.1455], ["Sb", "4c", 0, 0.8905, 0.25], ["Sb", "8f", 0, 0.378, 0.5383]], "relaxed_in": "r²SCAN", "before_relaxation": {"source": "a calculated one from the Alexandria database", "space_group": "Cmcm", "cell": {"a": 4.269, "b": 13.919, "c": 13.453}, "sites": [["Ba", "4c", 0, 0.1688, 0.25], ["Pd", "4a", 0, 0, 0], ["Pd", "8f", 0, 0.1928, 0.5695], ["Pd", "8f", 0, 0.4571, 0.1455], ["Sb", "4c", 0, 0.8927, 0.25], ["Sb", "8f", 0, 0.3779, 0.5377]]}}, "notes_on_the_results": {"notes": ["The relaxed crystal is itself among the listed phases, one from Alexandria.", "No lower state came from starting with parallel spins."]}, "run_times": {"relaxation_and_ground_state": ["The learned potential PET-MAD, first guess at the structure, which DFT may not use (18 atoms): 16 s on 4 vCPUs (AMD EPYC).", "r²SCAN single point, 2 runs (18 atoms): 29 s (80 k-points, light settings) and 50 s (24 k-points, spin-polarised) on 4 vCPUs (Intel Xeon).", "r²SCAN single point, 3 runs (18 atoms): from 10 s (80 k-points, spin-polarised, light settings) to 29 s (240 k-points) on 16 vCPUs, summing to 57 s.", "r²SCAN relaxation (18 atoms, 96 k-points, 4 steps): 40 s on 16 vCPUs (Intel Xeon).", "r²SCAN single point with band energies (18 atoms, 108 k-points, bands at 130 k-points): 78 s on 16 vCPUs (Intel Xeon).", "r²SCAN single point with density of states (18 atoms, 81 k-points, 648-point k-mesh for the density of states): 45 s on 16 vCPUs (AMD EPYC).", "r²SCAN+SOC single point with density of states (18 atoms, 81 k-points, 648-point k-mesh for the density of states): 3.1 min on 16 vCPUs (Intel Xeon).", "Together these used 1.9 vCPU-hours."]}}